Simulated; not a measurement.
{"film": "amorphous InGaZnO₄ (cooled at 3 K/ps)", "defect": "one added H", "series": "Added H atoms in amorphous InGaZnO₄ (cooled at 3 K/ps), from site to site", "method": "Plane-wave PAW DFT in our DFT code, at the one k-point (¼, ¼, ¼) and at the film's own fixed lattice. r²SCAN found the structures, with the middle of a smooth cutoff at 330 eV in the searches and then at 540 eV. HSE06, DD-PBE0 and HISS are single points at those structures, at 510 eV. DD-PBE0 has 1/ε∞ = 0.275 of exact exchange, by the film's calculated ε∞, and HISS is a double range-separated hybrid. An even number of electrons was relaxed without spin, and then tested for a lower magnetic state in r²SCAN, but in the hybrids only at saddles with a narrow gap. \"HSE06, relaxed\" is no single point, but has each structure converged again in HSE06. At each charge DFT relaxed starting structures about the site, and for a full shell that stayed there a learned potential proposed more. The lowest form at the site was taken, which needn't be the lowest in the cell. Where hops were searched, it then settled, step by step, into any lower minimum that it reaches with its electrons kept, either over less than 0.2 eV or, if that minimum is no hop away, by a way no higher than its lowest hop. Values are for the settled form unless they say otherwise. H was searched throughout one sphere, of radius 3.5 Å about an O, so its forms lie at different places. At +1 it's a hydroxyl. At −1 it was searched as H⁻ on metal, and separately as a hydroxyl beside two electrons that metals trap within 4.2 Å of the H, and a level takes the lower of those in each method unless it says otherwise. That second search mostly began by drawing two metals together as the O between them made way. It had no learned potential, hops or settling, so how fast its form arises is unknown, and charge 0 wasn't started from it. A hop moves an O or H by over 1.5 Å to another site, or changes what an H is bonded to. It keeps any trapped electrons at every minimum and saddle on its way, and in r²SCAN has a barrier back of at least 0.15 eV. Its barrier is r²SCAN's highest saddle over the start, with no zero-point energy or correction for images. Where it has several, those within 0.1 eV of that one were tested too, and some lower ones, as where its prefactor is large. Its rate adds the waiting time over any of them that lengthens the wait by a quarter or more in some method. An untested one may still be the slowest. A rate is along that one way, and counts no time in any minimum but the start. A hop's end may fall further. A single hop may be undone, so these aren't the activation energies of diffusion. Climbing-image nudged elastic bands (NEBs) ran towards the likeliest neighbouring minima. A saddle was sought at each hump, and any that converged was relaxed down both sides, until saddles, or NEBs with no hump, joined the two ends, or a few rounds had run. The lowest hops found are given, with each sort of end in turn. Rates are from harmonic transition-state theory with quantum modes and no thermal expansion, times Skodje and Truhlar's tunnelling factor for a parabolic barrier. A prefactor is one saddle's rate divided by exp(−barrier/kT), so it includes the zero-point energy, which the barrier leaves out. Every method's rate has r²SCAN's prefactor, in which any other mode within 15 cm⁻¹ of zero counts as 15. The modes are the whole cell's, at the lower cutoff. Structures and charges are r²SCAN's. In, Ga and Zn count as bonded to O within 2.65, 2.35 and 2.5 Å, and to H within 2.45, 2.2 and 2.25. A bond to O is broken or made if it passes that by 0.15 Å on both sides. Coordinates are in Å from the O, the vacant site, the H or the middle of two H.", "film's_making": "The film is modelled by 8 cubic, periodic and stoichiometric cells of 168 atoms, with no surface and no hydrogen of their own. A learned potential cooled each from a melt, at 3 K/ps from 1,900 to 700 K, at no pressure. r²SCAN relaxed the cells to zero pressure, though a cube keeps a shear stress of about 1 GPa, and aged them: it put a vacancy (neutral, and +2) or a proton at each O, or a hydride beside each metal atom, relaxed, undid that and relaxed again, and kept any form that was over 0.04 eV lower with no O–O or metal–metal bond. A wider search can still find lower ones. A sputtered or ALD film isn't made so, and its structure may differ.", "known_errors": "At 34 sites r²SCAN's search was repeated with twice the effort and another seed. Of their 50 lowest barriers, 37 stayed within 0.05 eV. The rest moved by a median of 24%, and three several-fold, mostly as the defect began in another form. At the full cutoff and with opposite finite differences, 12 hops' r²SCAN prefactors moved by 0.08 of a decade (root mean square; 20%), but the harmonic approximation itself wasn't tested. Converged again in cells eight times as large, in r²SCAN at the lower cutoff, 61 barriers moved by 0.10 eV (root mean square; 12% of their mean), and most where the defect rearranges the film widely. Nine more had saddles whose filled level lay over r²SCAN's conduction edge or within 0.3 eV of it, and at least four of those ionised. Even with their electrons kept at the defect, the nine fell by 25% on average (17% in HSE06 at those structures), and two by over 75%. At the same structures, 31 r²SCAN barriers differed in VASP by 0.05 eV (root mean square; 6%). Against the RPA at the same structures, 36 barriers of defects with H were on average 12% lower in r²SCAN, and 7 to 8% in HSE06 and DD-PBE0, while HISS's scattered by 12%. For 24 of bare vacancies, the root mean square difference was 5% in HSE06 and DD-PBE0, 10% in r²SCAN and 14% in HISS. ", "lab_check": "We found no measurement of single hops in a film, or of H⁻'s, so only H⁺'s long-range diffusion was tested. For H⁺ in crystalline In₂O₃, HSE06's diffusivity at 450 °C was 6 times the measured one, within our bar of 30 times, but its activation energy was 44% (0.21 eV) too high, which misses our bar of 25%. In amorphous InGaZnO₄, HSE06's diffusivity (a geometric mean of eight cells) was off from four measured ones by a factor of 12 (from the logarithms' root mean square), within the bar of 30, being about 12 times too low at 100 °C and 19 times too high at 400. Its activation energy was 54% (0.44 eV) over the slope through those four, which misses the bar of 25%, and the other methods' were 46 to 68% over. The search was widened after the first comparison, in which HSE06 had a factor of 14 and 61%. The four are from one study, by way of a later paper's figure, of films rich in H whose ratio we took to be 1:1:1, and don't lie on one line: deuterium's slope up to 200 °C is 0.89 eV, and H's from 300 °C is 1.29. In crystalline ZnO, where we set no bar as measured slopes disagree, HSE06's diffusivity at 300 °C was about 85 times two measured ones, which traps may lower. Models of films' anneals and transistors' drift that were built on like calculations have missed their tests against measurements.", "cell": {"atoms": "In24 Ga24 Zn24 O96", "side_Å": 12.9, "film's_density_g/cm³": 5.88}, "site": "cell 6, site 148, an O that was chosen at random, apart from its cell's others", "charges": [{"charge": "+1", "start": {"hydrogen_is": "a hydroxyl", "hydrogen": [{"nearest_O_Å": 0.983, "next_O_Å": 1.95, "between_those_O_Å": 2.92, "nearest_O's_metals": "Ga at 1.84 Å (4 O), Zn at 2.02 Å (5 O)", "Bader_charge_e": 0.63}]}, "search": "32 relaxations at neighbouring places, 45 NEBs and 50 saddles, after pooling with another search in this cell", "hops": [{"hop": "the proton moves to another O", "saddles_on_the_way": 3, "at_the_highest": "a rearrangement on the way", "H_moves_Å": [1.9], "film's_change": {"furthest_move": "Zn by 1.31 Å", "move_over_0.5_Å": "3 Zn, 4 O and 1 In", "bonds_broken": "1 In–O, 2 Ga–O and 5 Zn–O", "bonds_made": "4 Zn–O"}, "saddle": {"its_unstable_mode_moves_most": "O", "hydrogen": [{"nearest_O_Å": 0.991, "next_O_Å": 1.75, "between_those_O_Å": 2.73, "nearest_O's_metals": "In at 2.09 Å (5 O), In at 2.24 Å (5 O)", "Bader_charge_e": 0.61}], "moving_O's_metals": "Ga at 1.79 Å (4 O), Ga at 1.80 Å (4 O)", "atoms_within_3.5_Å_of_the_moving_O_xyz": "O 0.00 0.00 0.00; Ga 1.26 0.03 -1.27; Ga -0.03 0.29 1.78; H -2.13 -0.06 -1.25; In -1.08 2.08 -1.35; O -2.56 0.71 -0.80; O 0.78 1.54 -2.18; O -1.52 1.31 2.15; O 1.47 1.38 2.15; O -0.32 -1.34 2.61; O 2.99 0.17 -0.66; O -1.61 -1.40 -2.26; Zn -1.20 -2.58 1.43; O 1.41 -1.26 -2.65; In -3.17 0.25 1.30; O 1.80 -2.94 -0.47", "imaginary_wavenumber_cm⁻¹": 57}, "end": {"hydrogen_is": "a hydroxyl", "hydrogen": [{"nearest_O_Å": 0.99, "next_O_Å": 1.74, "between_those_O_Å": 2.72, "nearest_O's_metals": "In at 2.06 Å (5 O), In at 2.18 Å (5 O)", "Bader_charge_e": 0.62}]}, "end_over_the_start_eV": {"r²SCAN": 0.36, "HSE06": 0.25, "DD-PBE0": 0.21, "HISS": 0.01, "HSE06, relaxed": 0.25}, "barrier_eV": {"r²SCAN": 0.52, "HSE06": 0.43, "DD-PBE0": 0.39, "HISS": 0.22, "HSE06, relaxed": 0.43}, "barrier's_range_across_methods": {"eV": 0.29, "percent_of_their_mean": 73}, "zero-point_change_eV": 0.04, "rates": {"100 °C": {"prefactor_THz": 3.7, "log10_of_the_rate_per_second": {"r²SCAN": 5.6, "HSE06": 6.8, "DD-PBE0": 7.3, "HISS": 9.5, "HSE06, relaxed": 6.8}, "range_in_decades": 3.9, "H's_rate_over_D's": 1.0}, "250 °C": {"prefactor_THz": 4.9, "log10_of_the_rate_per_second": {"r²SCAN": 7.7, "HSE06": 8.6, "DD-PBE0": 8.9, "HISS": 10.5, "HSE06, relaxed": 8.6}, "range_in_decades": 2.8, "H's_rate_over_D's": 1.0}, "400 °C": {"prefactor_THz": 5.5, "log10_of_the_rate_per_second": {"r²SCAN": 8.9, "HSE06": 9.5, "DD-PBE0": 9.8, "HISS": 11.1, "HSE06, relaxed": 9.5}, "range_in_decades": 2.2, "H's_rate_over_D's": 1.0}}}, {"hop": "the proton moves to another O", "saddles_on_the_way": 2, "H_moves_Å": [2.98], "film's_change": {"furthest_move": "Zn by 1.83 Å", "move_over_0.5_Å": "2 Zn and 3 O", "bonds_broken": "4 Zn–O", "bonds_made": "2 Zn–O"}, "saddle": {"its_unstable_mode_moves_most": "H", "hydrogen": [{"nearest_O_Å": 1.209, "next_O_Å": 1.26, "between_those_O_Å": 2.43, "nearest_O's_metals": "Zn at 1.92 Å (4 O), Zn at 1.96 Å (4 O), In at 2.31 Å (5 O)", "Bader_charge_e": 0.62}], "atoms_within_3.5_Å_of_the_moving_H_xyz": "H 0.00 0.00 0.00; O -0.47 -0.19 1.10; O 0.06 0.06 -1.26; Zn -1.70 -1.35 0.19; Zn -1.48 1.39 -1.24; O 1.77 1.61 0.77; Zn 0.70 -1.29 2.22; Ga 1.42 -0.73 -2.20; O -1.04 2.54 0.29; O -2.91 0.06 -0.67; In -1.38 1.66 2.13; In 0.75 3.30 -0.42; O 1.48 -2.55 -1.72; Ga 3.10 1.50 -0.47; O 1.21 -2.94 1.40; O -2.13 -2.34 -1.44", "imaginary_wavenumber_cm⁻¹": 999}, "end": {"hydrogen_is": "a hydroxyl", "hydrogen": [{"nearest_O_Å": 0.99, "next_O_Å": 1.79, "between_those_O_Å": 2.7, "nearest_O's_metals": "Zn at 1.96 Å (5 O), Zn at 2.01 Å (4 O), In at 2.38 Å (5 O)", "Bader_charge_e": 0.62}]}, "end_over_the_start_eV": {"r²SCAN": 0.57, "HSE06": 0.62, "DD-PBE0": 0.64, "HISS": 0.68, "HSE06, relaxed": 0.62}, "barrier_eV": {"r²SCAN": 1.07, "HSE06": 1.18, "DD-PBE0": 1.21, "HISS": 1.35, "HSE06, relaxed": 1.18}, "barrier's_range_across_methods": {"eV": 0.28, "percent_of_their_mean": 23}, "zero-point_change_eV": -0.15, "rates": {"100 °C": {"prefactor_THz": 21000.0, "log10_of_the_rate_per_second": {"r²SCAN": 1.9, "HSE06": 0.4, "DD-PBE0": -0.1, "HISS": -1.8, "HSE06, relaxed": 0.4}, "range_in_decades": 3.7, "H's_rate_over_D's": 5.2}, "250 °C": {"prefactor_THz": 5300.0, "log10_of_the_rate_per_second": {"r²SCAN": 5.4, "HSE06": 4.3, "DD-PBE0": 4.0, "HISS": 2.8, "HSE06, relaxed": 4.4}, "range_in_decades": 2.7, "H's_rate_over_D's": 3.1}, "400 °C": {"prefactor_THz": 2700.0, "log10_of_the_rate_per_second": {"r²SCAN": 7.4, "HSE06": 6.6, "DD-PBE0": 6.3, "HISS": 5.4, "HSE06, relaxed": 6.6}, "range_in_decades": 2.1, "H's_rate_over_D's": 2.4}}, "notes": ["Its prefactor is unusually large, as the modes are much softer at the saddle. The harmonic rate may be too high, or another of its saddles may limit it."]}, {"hop": "the proton moves to another O", "saddles_on_the_way": 4, "H_moves_Å": [2.76], "film's_change": {"furthest_move": "Zn by 1.74 Å", "move_over_0.5_Å": "2 Zn, 2 O and 1 In", "bonds_broken": "3 Zn–O", "bonds_made": "1 In–O and 2 Zn–O"}, "saddle": {"its_unstable_mode_moves_most": "H", "hydrogen": [{"nearest_O_Å": 1.135, "next_O_Å": 1.34, "between_those_O_Å": 2.44, "nearest_O's_metals": "Ga at 1.99 Å (5 O), In at 2.15 Å (5 O), In at 2.31 Å (5 O)", "Bader_charge_e": 0.63}], "atoms_within_3.5_Å_of_the_moving_H_xyz": "H 0.00 0.00 0.00; O -1.08 -0.35 0.03; O 1.34 0.02 -0.03; Zn 1.77 -1.21 -1.37; In -0.38 -2.42 0.78; Ga 2.03 0.11 1.65; Ga -2.26 0.01 1.59; O 0.74 0.84 2.68; In -2.69 0.20 -1.29; O -1.21 -1.42 2.40; O 1.30 -2.87 -0.42; O 0.97 1.82 -2.44", "imaginary_wavenumber_cm⁻¹": 472}, "end": {"hydrogen_is": "a hydroxyl", "hydrogen": [{"nearest_O_Å": 0.976, "next_O_Å": 2.16, "between_those_O_Å": 3.07, "nearest_O's_metals": "Ga at 1.90 Å (4 O), Zn at 2.03 Å (3 O)", "Bader_charge_e": 0.61}]}, "end_over_the_start_eV": {"r²SCAN": 0.87, "HSE06": 0.95, "DD-PBE0": 0.96, "HISS": 1.03, "HSE06, relaxed": 0.95}, "barrier_eV": {"r²SCAN": 1.52, "HSE06": 1.63, "DD-PBE0": 1.66, "HISS": 1.82, "HSE06, relaxed": 1.63}, "barrier's_range_across_methods": {"eV": 0.29, "percent_of_their_mean": 18}, "zero-point_change_eV": -0.14, "rates": {"100 °C": {"prefactor_THz": 1600.0, "log10_of_the_rate_per_second": {"r²SCAN": -5.4, "HSE06": -6.7, "DD-PBE0": -7.2, "HISS": -9.3, "HSE06, relaxed": -6.8}, "range_in_decades": 3.9, "H's_rate_over_D's": 3.3}, "250 °C": {"prefactor_THz": 540.0, "log10_of_the_rate_per_second": {"r²SCAN": 0.0, "HSE06": -0.9, "DD-PBE0": -1.3, "HISS": -2.8, "HSE06, relaxed": -1.0}, "range_in_decades": 2.8, "H's_rate_over_D's": 2.4}, "400 °C": {"prefactor_THz": 310.0, "log10_of_the_rate_per_second": {"r²SCAN": 3.1, "HSE06": 2.3, "DD-PBE0": 2.0, "HISS": 0.9, "HSE06, relaxed": 2.3}, "range_in_decades": 2.2, "H's_rate_over_D's": 2.0}}}]}, {"charge": "−1", "start": {"hydrogen_is": "H on metal", "hydrogen": [{"nearest_O_Å": 2.49, "its_metals": "In at 1.78 Å (4 O)", "Bader_charge_e": -0.39}]}, "search": "22 relaxations at neighbouring places, 13 NEBs and 21 saddles", "ionising": "It can give electrons to the conduction band, as it becomes a hydroxyl. In r²SCAN the lowest such way found has its top 0.58 eV over the start. That is only an upper bound, and has no rate, since the band lies well over its true edge at this k-point.", "hops": [{"hop": "H moves among the metals", "saddles_on_the_way": 2, "H_moves_Å": [2.74], "film's_change": {"furthest_move": "O by 1.15 Å", "move_over_0.5_Å": "7 O, 1 Zn, 2 In and 1 Ga", "bonds_broken": "4 In–O and 3 Zn–O", "bonds_made": "4 In–O and 3 Zn–O"}, "saddle": {"its_unstable_mode_moves_most": "H", "hydrogen": [{"nearest_O_Å": 2.279, "its_metals": "In at 2.01 Å (5 O), In at 2.11 Å (5 O)", "Bader_charge_e": -0.46}], "atoms_within_3.5_Å_of_the_moving_H_xyz": "H 0.00 0.00 0.00; In 1.69 0.32 1.04; In -0.52 -1.35 -1.53; O 1.92 -0.17 -1.22; Ga -1.33 -0.37 1.86; O -1.37 -1.85 0.70; O -1.84 1.19 1.06; O 0.36 -0.45 2.60; Zn -2.45 1.20 -0.77; O -1.80 0.12 -2.21; O 2.30 -1.76 1.05; O 0.88 -2.81 -0.92; O 1.86 2.39 0.68; In 0.53 -2.91 1.20; Ga 1.89 1.21 -2.46; Ga 2.75 -1.89 -0.91", "imaginary_wavenumber_cm⁻¹": 108}, "end": {"hydrogen_is": "H on metal", "hydrogen": [{"nearest_O_Å": 2.416, "its_metals": "Ga at 1.72 Å (4 O), In at 1.85 Å (5 O)", "Bader_charge_e": -0.44}]}, "end_over_the_start_eV": {"r²SCAN": 0.04, "HSE06": 0.15, "DD-PBE0": 0.18, "HISS": 0.28, "HSE06, relaxed": 0.1}, "barrier_eV": {"r²SCAN": 0.44, "HSE06": 0.55, "DD-PBE0": 0.58, "HISS": 0.74, "HSE06, relaxed": 0.54}, "barrier's_range_across_methods": {"eV": 0.3, "percent_of_their_mean": 53}, "zero-point_change_eV": -0.05, "rates": {"100 °C": {"prefactor_THz": 8.3, "log10_of_the_rate_per_second": {"r²SCAN": 7.0, "HSE06": 5.5, "DD-PBE0": 5.1, "HISS": 2.9, "HSE06, relaxed": 5.6}, "range_in_decades": 4.1, "H's_rate_over_D's": 1.1}, "250 °C": {"prefactor_THz": 6.2, "log10_of_the_rate_per_second": {"r²SCAN": 8.6, "HSE06": 7.5, "DD-PBE0": 7.2, "HISS": 5.7, "HSE06, relaxed": 7.6}, "range_in_decades": 2.9, "H's_rate_over_D's": 1.1}, "400 °C": {"prefactor_THz": 5.4, "log10_of_the_rate_per_second": {"r²SCAN": 9.5, "HSE06": 8.6, "DD-PBE0": 8.4, "HISS": 7.2, "HSE06, relaxed": 8.7}, "range_in_decades": 2.3, "H's_rate_over_D's": 1.1}}}], "notes": ["1 of the lowest hops didn't hold at the full cutoff."]}], "note_on_the_runs": "A run of rough relaxations has up to four, with the time of all and the steps of the longest.", "run_times": ["rough r²SCAN relaxations of a search, in our DFT code, 15 runs (169 atoms): 104 to 547 s each on 8 vCPUs (AMD EPYC, Intel Xeon).", "rough r²SCAN bands, with their saddles and descents, in our DFT code, 58 runs (169 atoms): 172 to 2,398 s each on 8 vCPUs (AMD EPYC, Intel Xeon).", "a rough r²SCAN saddle and its descents, in our DFT code (169 atoms): 284 s on 4 vCPUs (AMD EPYC).", "r²SCAN saddle search and single point, in our DFT code, 6 runs (169 atoms): 237 to 417 s each on 8 vCPUs (AMD EPYC, AMD EPYC 9755, Intel Xeon).", "single points in HSE06, DD-PBE0, HISS, with the search for lower states, in our DFT code, 6 runs (169 atoms): 39 to 106 s each on one H100.", "HSE06 saddle search and single point, in our DFT code, 3 runs (169 atoms): 30 to 32 s each on one H100.", "r²SCAN relaxation and single point, in our DFT code, 5 runs (169 atoms): 214 to 456 s each on 8 vCPUs (AMD EPYC, AMD EPYC 9755, Intel Xeon).", "HSE06 relaxation and single point, in our DFT code, 3 runs (169 atoms): 22 to 25 s each on one H100.", "the whole cell's rough r²SCAN force constants, by finite differences, in our DFT code, 3 runs (169 atoms): 167 to 181 s each on one H200.", "the whole cell's rough r²SCAN force constants, by finite differences, in our DFT code, 6 runs (169 atoms): 165 to 213 s each on one H100.", "single points in HSE06, DD-PBE0, HISS, with the search for lower states, in our DFT code, 4 runs (169 atoms): 39 to 52 s each on one H200.", "HSE06 saddle search and single point, in our DFT code, 2 runs (169 atoms): 29 to 30 s each on one H200.", "HSE06 relaxation and single point, in our DFT code, 2 runs (169 atoms): 30 to 31 s each on one H200.", "single points in r²SCAN, HSE06, DD-PBE0, HISS, with the search for lower states, in our DFT code, 3 runs (169 atoms): 49 to 58 s each on one H100."]}